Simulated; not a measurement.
{"formula": "Zr2Ni2In", "space_group": "P4/mbm", "property": "vacancy", "of": {"defect": "Zr vacancy", "charge": 0}, "method": {"name": "r²SCAN supercell, relaxed in a fixed cell", "program": "dft", "known_error": "In 25 pure metals the vacancy's energy was 0.3 eV from the measured one on average and up to 1.1 eV off; no alloy or metallic compound was checked, and of magnetic compounds only two oxides, whose O vacancies were 0.3 and 0.9 eV too high."}, "notes": ["It is in a supercell of 60 atoms that repeats every 10.2 Å.", "In the compound the chemical potential of Zr is at most its element's, and wherever it is lower, the vacancy costs less by as much."], "values": {"formation_energy_with_its_atom_put_in_its_element_eV": 3.75, "the_same_with_no_atom_moved_eV": 3.87, "element_as": "ω-Zr (space group P6/mmm, lower in r²SCAN than its usual form)", "change_of_net_moment_muB": 0.0}, "structure": {"cell": {"a": 7.178, "c": 3.323}, "sites": [["Zr", "4g", 0.1678, 0.6678, 0], ["Ni", "4h", 0.3751, 0.8751, 0.5], ["In", "2b", 0, 0, 0.5]], "relaxed_in": "r²SCAN", "starting_structure": "a calculated one from the Materials Project"}, "ground_state": {"method": "r²SCAN", "program": "dft", "energy_above_hull_meV_per_atom": 0, "magnetic_order": "none"}, "notes_on_the_results": {"notes": ["Relaxing moves the nearest atoms: 6 Ni by 0.03 Å inwards; 4 In by 0.08 Å inwards.", "A learned potential (PET-OMat) gave DFT its first guess, and found no other low minimum by pushing the atoms around this vacancy."]}, "run_times": {"this_property": ["The learned potential PET-OMat, relaxations of a supercell with a vacancy (59 atoms, 1 defect position): 29 s on 16 vCPUs (AMD EPYC).", "r²SCAN relaxation in a fixed cell, 2 runs (16 k-points, 4 steps): 31 s (59 atoms) and 31 s (60 atoms) on 16 vCPUs (AMD EPYC).", "r²SCAN single point, 4 runs (59 atoms): from 24 s (16 k-points) to 2.7 min (147 k-points) on 16 vCPUs (AMD EPYC), summing to 5.2 min.", "r²SCAN single point, 2 runs (10 atoms): 9 s (96 k-points) and 24 s (882 k-points) on 4 vCPUs (AMD EPYC).", "Together these used 1.8 vCPU-hours.", "Its runs, timed or not, include those on the perfect crystal, but not any shared ones behind its element's energy."]}}